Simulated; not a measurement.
{"formula": "Fe", "space_group": "Fm-3m", "property": "magnetic moments under pressure", "method": {"name": "r²SCAN, from cells of slightly less and more volume with the shape and atoms relaxed, at 0 K", "program": "dft", "known_error": "In our tests of r²SCAN on three strongly magnetic metals, the net moment's fall with pressure was within 12% of the measured one in two of them, but three times too small in YFe₂, and in 29 crystals whose d ln m/d ln V was 1 or more, another meta-GGA found no magnetic order in half, and typically differed by a factor of two in the rest."}, "notes": ["The remaining notes are on the crystal's structure and ground state.", "A real form can lie above another if it is made at high pressure or temperature. DFT can also misrank two forms, as r²SCAN puts rutile above anatase, and hcp Co above bcc.", "r²SCAN can give a metal moments that are too large, or that the real one lacks, and can choose the wrong order."], "caution": "Some of these results are doubtful; see the notes after them.", "values": {"log_moment_slope_with_log_volume": 0.42, "hydrostatic_bulk_modulus_GPa": 173}, "measured": ["Measured: bulk modulus 127 GPa (fcc, zero-pressure value from linear pressure fit, synchrotron X-ray diffraction).", "Measured: bulk modulus 127 GPa (fcc, zero-pressure term of linear pressure fit, synchrotron X-ray diffraction)."], "structure": {"cell": {"a": 3.649}, "sites": [["Fe", "4a", 0, 0, 0]], "relaxed_in": "r²SCAN", "starting_structure": "a measured one from the Crystallography Open Database"}, "ground_state": {"method": "r²SCAN", "program": "dft", "energy_above_hull_meV_per_atom": 102, "magnetic_order": "ferromagnetic"}, "notes_on_the_results": {"notes": ["With 2% less and more volume (steps of 0.02 in ln V), and the shape and atoms relaxed, in the same magnetic order, the pressure changes by +3.59 and −3.32 GPa, which is a bulk modulus of 173 GPa.", "The integral of the spin density's size, which is 3.07 μB per atom, changes by −0.86% when squeezed and by +0.81% when stretched, so d ln m/d ln V is 0.42. The net moment changes by −0.018 and +0.017 μB per formula unit.", "Its elastic constants didn't settle whether the structure is mechanically stable, and these results are for it with its symmetry kept.", "The remaining notes are on the crystal's structure and ground state.", "Another structure of this formula, a measured one (COD 9006587) in space group Im-3m, lies 102 meV per atom below the crystal."]}, "run_times": {"this_property": ["r²SCAN relaxation in a fixed cell, 3 runs (1 atom, 26×26×26 k-mesh, spin-polarised, 1 step): 5 to 6 s each on 4 vCPUs (AMD EPYC), summing to 17 s."]}}